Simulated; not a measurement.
{"formula": "LaFeGe3", "space_group": "I4mm", "property": "thermal expansion", "method": {"name": "the quasi-harmonic approximation to first order (Grüneisen's relation), by finite displacements in r²SCAN", "program": "The DFT code for the forces and stresses, with our own scripts for the phonons and their sums", "known_error": "In our test of r²SCAN on 24 metals, mostly elements, the mean coefficient near 300 K was typically 10% from the measured one, and nine in ten were within 27%, while along an axis r²SCAN and PBEsol differed by up to 7 × 10⁻⁶/K in seven metals, and by 17 in a layered one."}, "notes": ["The phonons are frozen waves at 2 special wavevectors, in supercells of up to 20 atoms, with the crystal pulled and pushed by up to 0.8%.", "The modes and the stiffness are kept as at 0 K, so above 300 K a real crystal's coefficient usually rises further than these do.", "The full quasi-harmonic approximation, which lets the crystal soften as it swells, is no surer than the first order. Here the full approximation takes each frequency as a straight line in the strain. In our test on seven cubic crystals, a fifth to a third of its rise over the first-order value came from that simplification.", "In our test, a finer set of wavevectors typically moved the Grüneisen parameter of a group of modes by under 0.1, but by up to 0.4, and its mean frequency by up to 6%.", "The listed modes are at the volume of 0 K, and their Grüneisen parameters are for pressure from all sides. A single mode's is less sure than a group's, above all at a low frequency.", "In a metal the axes are much less sure than their mean.", "Left out are defects, melting and other changes of phase, and any anharmonicity beyond the modes' shift with strain.", "The spins are held in their order of 0 K at every temperature, so the change of volume as that order is lost, as in Invar, is left out too, as is their heat capacity.", "Heat's excitation of an ion's low-lying d or f levels isn't calculated, so where such levels are unequally filled the axes can be far off.", "In our test of r²SCAN on magnetic metals, the mean coefficient was 1% too high for Fe, 18% too high for Co, 19% too low for Ni (against values from memory), and 2.4 times the measured one for Cr, which is near its Néel point.", "A mean coefficient is over the directions, and at one temperature unless a range is named. The bulk moduli are Reuss's bound. Those at 0 and 300 K are the static lattice's at those temperatures' volumes, so they have only the softening that comes from swelling. The modes are grouped by frequency, and their Grüneisen parameters are weighted by heat capacity. Those, the thermal pressures and any compliances are at the volume of 0 K with zero-point motion, and the mean coefficient is the thermal pressure over three times the modulus there.", "Wavevectors q are in the reciprocal axes of the conventional cell.", "The remaining notes are on the crystal's structure and ground state.", "r²SCAN puts the magnetic metals Cr, Fe and Co too low in energy beside many of their compounds, so one that has been made can seem unstable, most of all where that element is among its competing phases.", "r²SCAN can give a metal moments that are too large, or that the real one lacks, and can choose the wrong order."], "caution": "Some of these results are doubtful; see the notes after them.", "values": {"mean_linear_expansion_at_300_K_1e-6_per_K": 13.9, "expansion_by_axis_at_300_K_1e-6_per_K": {"a": 16.0, "b": 16.0, "c": 9.6}, "thermal_pressure_by_axis_at_300_K_MPa_per_K": {"a": 3.6, "b": 3.6, "c": 3.0}, "compliances_at_0_K_per_TPa": {"S11 + S12": 6.35, "S13": -2.2, "S33": 8.44}, "mean_linear_expansion_by_temperature_1e-6_per_K": {"100 K": 10.0, "200 K": 13.1, "300 K": 13.9, "400 K": 14.2, "500 K": 14.4, "700 K": 14.5, "1000 K": 14.7, "1300 K": null}, "mean_linear_expansion_from_300_to_1000_K_1e-6_per_K": 14.4, "fully_quasi_harmonic_expansion_at_300_K_1e-6_per_K": 14.9, "electrons_part_of_expansion_1e-6_per_K": 0.1, "mean_gruneisen_parameter_at_300_K": 1.64, "mean_frequency_by_third_of_the_modes_cm-1": {"lowest": 86, "middle": 140, "highest": 230}, "gruneisen_parameter_by_third_of_the_modes": {"lowest": 1.7, "middle": 1.5, "highest": 1.7}, "part_of_mean_expansion_by_third_of_the_modes_1e-6_per_K": {"lowest": 5.0, "middle": 4.3, "highest": 4.4}, "thermal_pressure_at_300_K_MPa_per_K": 3.4, "zero_point_swelling_percent_of_volume": 0.46, "volume_at_300_K_Å3_per_atom": 19.49, "density_at_300_K_g_per_cm3": 7.03, "static_bulk_modulus_GPa": 83, "bulk_modulus_at_0_K_GPa": 81, "bulk_modulus_at_300_K_GPa": 78, "heat_capacity_at_constant_pressure_at_300_K_J_per_K_mol_atoms": 24.4, "specific_heat_at_300_K_J_per_g_K": 0.296, "electrons_part_of_heat_capacity_J_per_K_mol_atoms": 0.3, "calculated_wavevectors": [{"at": "q = (1/4, 1/4, 1/2)", "percent_of_zone": 50.0, "modes_as_cm-1_and_gruneisen_parameter": [[66, 1.6], [71, 1.0], [90, 2.5], [101, 1.8], [113, 1.7], [123, 2.2], [126, 1.4], [142, 1.4], [150, 1.5], [155, 1.3], [165, 1.8], [168, 1.8], [256, 1.49], [268, 1.46], [290, 1.59]]}, {"at": "q = (1/4, 1/4, 0)", "percent_of_zone": 50.0, "modes_as_cm-1_and_gruneisen_parameter": [[57, 1.5], [63, 1.9], [95, 2.6], [101, 1.2], [102, 1.7], [121, 1.9], [123, 1.4], [142, 1.8], [156, 1.2], [160, 1.3], [163, 2.0], [167, 2.0], [266, 1.46], [266, 1.47], [288, 1.64]]}]}, "measured": ["Measured: volume 19.01 Å³/atom (295 K, diffraction)."], "structure": {"cell": {"a": 4.404, "c": 9.913}, "sites": [["La", "2a", 0, 0, 0], ["Fe", "2a", 0, 0, 0.33], ["Ge", "2a", 0, 0, 0.5633], ["Ge", "4b", 0, 0.5, 0.2404]], "relaxed_in": "r²SCAN", "starting_structure": "a measured one from the Crystallography Open Database"}, "ground_state": {"method": "r²SCAN", "program": "dft", "energy_above_hull_meV_per_atom": 32, "magnetic_order": "ferromagnetic"}, "notes_on_the_results": {"notes": ["The wavevectors were chosen by the learned potential PET-OMat, which gives 11.7 × 10⁻⁶/K for the mean coefficient at 300 K, on a structure that the potential relaxed and DFT didn't. In our tests such a set typically missed a denser one's mean coefficient by 1%, and one time in ten by 4%, and an axis by three times as much.", "By 1300 K its length along an axis has changed by over 1.7%, beyond which this first-order theory isn't trusted. At face value, and if the crystal stays solid, its mean coefficient is 14.8 × 10⁻⁶/K at 1300 K, which isn't counted as a result.", "No mode at these wavevectors has a negative Grüneisen parameter.", "In DFT the crystal has no imaginary mode at the wavevectors that were calculated for these numbers, near the volume that zero-point motion gives it. The electrons are smeared by 0.25 eV, which can hide an instability that comes from states near the Fermi level. The crystal is stable throughout the zone in the learned potential PET-OMat, on a structure that the potential relaxed and DFT didn't.", "A separate calculation of its harmonic spectrum, by frozen waves, found no imaginary mode at its own wavevectors."]}, "run_times": {"this_property": ["The learned potential PET-OMat, relaxation, and quasi-harmonic phonons in supercells (5-atom unit cell): 72 s on 4 vCPUs (AMD EPYC).", "r²SCAN single point, 16 runs (5 atoms, 972 k-points, spin-polarised): 53 s to 1.8 min each on 4 vCPUs (Intel Xeon), summing to 23 min.", "r²SCAN single point, 56 runs (20 atoms, spin-polarised): from 63 s to 5.1 min (both of those: 96 k-points) on 16 vCPUs, summing to 2.5 h.", "Together these used 42 vCPU-hours."]}}